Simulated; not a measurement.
{"formula": "RbLi2YCl6", "space_group": "R-3", "property": "Bader charges", "method": {"name": "r²SCAN+rVV10, with Bader's analysis of the density", "program": "our DFT code", "known_error": "In our tests on over 100 crystals, our DFT code's and VASP's mean charges of an element differed by 0.01 e in the median, and by about 0.3 e at most, in perchlorates, where our DFT code's match a calculation with all the electrons."}, "notes": ["A Bader charge is not an oxidation state: in a salt it's usually smaller, and in an alloy it also counts how the atoms share the space.", "Our own script averages the atoms' charges, and gives any maximum of the density on a bond between two like atoms of a non-metal or metalloid to those atoms.", "The remaining notes are on the crystal's structure and ground state.", "The gap of a halide in r²SCAN+rVV10 is typically 25 to 35% too narrow, by our tests."], "structure": {"cell": {"a": 6.509, "c": 23.303}, "sites": [["Rb", "3a", 0, 0, 0], ["Li", "6c", 0, 0, 0.1709], ["Y", "3b", 0, 0, 0.5], ["Cl", "18f", -0.0011, 0.3387, 0.5615]], "relaxed_in": "r²SCAN+rVV10", "starting_structure": "a calculated one from the Alexandria database"}, "values": {"mean_charges_e": {"Rb": 0.89, "Li": 0.91, "Y": 2.18, "Cl": -0.82}, "mean_basin_volumes_Å3": {"Rb": 28.0, "Li": 3.7, "Y": 13.7, "Cl": 33.0}}, "ground_state": {"method": "r²SCAN+rVV10", "program": "our DFT code", "energy_above_hull_meV_per_atom": 34, "magnetic_order": "none"}, "notes_on_the_results": {"notes": ["The basins leave out 13% of the cell, where the density is under 0.001 electrons per bohr³."]}, "run_times": {"this_property": ["Our DFT code, r²SCAN+rVV10 single point with Bader charges (10 atoms, 196 k-points): 7 s on 16 vCPUs (Intel Xeon)."]}}